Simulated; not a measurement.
{"formula": "AlAs", "space_group": "P6_3mc", "property": "electronic permittivity and Born charges", "method": {"name": "HSE06 perturbation theory, with the ions held, on the structure from r²SCAN", "program": "dft", "known_error": "In our tests of HSE06 on 19 crystals without moments, the electronic permittivity was typically 2% from the measured one, and at worst 35% too low."}, "notes": ["The indices and the reflectance, at normal incidence, hold well below the gap and above the vibrations, and the polarisability is by Clausius and Mossotti's relation. A single permittivity is a mean over directions, and the single index and the reflectance follow from the mean electronic permittivity. The principal indices are listed lowest first, and the birefringence is their spread.", "Tensors have x along a and y in the plane of a and b, and a Born tensor is that of the atom at its site's listed position, with a row for each direction of the field.", "The structure's stability wasn't tested in HSE06.", "The remaining notes are on the crystal's structure and ground state.", "The gap in r²SCAN is typically 20 to 30% too narrow, by our tests."], "structure": {"cell": {"a": 4.007, "c": 6.586}, "sites": [["Al", "2b", "1/3", "2/3", 0], ["As", "2b", "1/3", "2/3", 0.3744]], "relaxed_in": "r²SCAN", "starting_structure": "a calculated one from the Alexandria database"}, "values": {"electronic_permittivity": 8.15, "refractive_index": 2.85, "principal_refractive_indices": [2.835, 2.835, 2.892], "birefringence": 0.057, "reflectance_below_the_gap": 0.231, "electronic_polarisability_Å3_per_formula_unit": 7.7, "electronic_permittivity_tensor": [[8.04, 0, 0], [0, 8.04, 0], [0, 0, 8.37]], "born_charges_e": [{"site": "Al", "mean": 2.16, "tensor": [[2.11, 0, 0], [0, 2.11, 0], [0, 0, 2.27]]}, {"site": "As", "mean": -2.16, "tensor": [[-2.11, 0, 0], [0, -2.11, 0], [0, 0, -2.27]]}]}, "measured": ["Measured on AlAs (F-43m): electronic permittivity 8.16 (300 K).", "Measured on AlAs (F-43m): electronic permittivity 8.16.", "Measured on AlAs (zinc-blende, F-43m): electronic permittivity 8.2.", "Measured on AlAs (F-43m): refractive index 2.95 (at 850 nm).", "Measured on AlAs (F-43m): refractive index 2.97 (300 K)."], "ground_state": {"method": "r²SCAN", "program": "dft", "energy_above_hull_meV_per_atom": 6, "magnetic_order": "none"}, "notes_on_the_results": {"notes": ["The remaining notes are on the crystal's structure and ground state.", "The crystal lies 6 meV per atom above another structure of this formula, a measured one (COD 1540257) in space group F-43m."]}, "run_times": {"this_property": ["HSE06 single point (4 atoms, 75 k-points): 9 s on 16 vCPUs (AMD EPYC).", "HSE06 DFPT permittivity and Born charges with their ground state (4 atoms, 75 k-points, 600-point k-mesh for the field's response in a reduced basis, 1,568-point k-mesh for the sum of the electric susceptibility, 18-point k-mesh for the exact exchange in that response): 2.4 min on 16 vCPUs (AMD EPYC).", "Together these used 41 vCPU-minutes."]}}